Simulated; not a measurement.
{"formula": "Ti2Mo4Sn3C3", "space_group": "C2/c", "property": "electric field gradients and quadrupole couplings", "method": {"name": "r²SCAN", "program": "dft", "known_error": "In our tests on 74 crystals, 83 quadrupole couplings of various elements lay typically 10% from the measured ones, and within 25% four times in five, though small ones can be far off."}, "notes": ["The gradients are for atoms at rest. Vzz is the tensor's principal value of largest size. A coupling is the size of eQVzz/h, for the isotope's tabulated quadrupole moment Q (Stone, IAEA, INDC(NDS)-0833, 2021). A site's number counts its element's sites in the structure's order.", "Spin–orbit coupling is left out, which can move the gradients at and beside Sn. In our tests it moved some heavy elements' by next to nothing, and Bi's in Bi₂Se₃ by over half.", "The remaining notes are on the crystal's structure and ground state.", "r²SCAN puts grey tin, the reference for Sn, about 0.1 eV per atom too far below white tin, the metal (against the real difference in Mehl et al., arXiv:2010.07168). So a metal's formation energy can be about 0.1 eV too high for each Sn atom, as our fit to measured intermetallics also finds, with a wide scatter. That changes its energy above the hull only where elemental Sn is a competing phase."], "caution": "Some of these results are doubtful; see the notes after them.", "structure": {"cell": {"a": 9.549, "b": 5.531, "c": 13.791, "beta": 103.32}, "sites": [["Ti", "8f", 0.0571, 0.0842, 0.9156], ["Mo", "8f", 0.1098, 0.4183, 0.0783], ["Mo", "8f", 0.2234, 0.4152, 0.4217], ["Sn", "4e", 0, 0.5716, 0.25], ["Sn", "8f", 0.1724, 0.0892, 0.249], ["C", "4c", 0.25, 0.25, 0], ["C", "8f", 0.0806, 0.2436, 0.4998]], "relaxed_in": "r²SCAN", "starting_structure": "a calculated one from the Open Quantum Materials Database"}, "values": {"sites": {"Ti": {"Vzz_1e21_V_per_m2": -0.75, "asymmetry": 0.94, "Vzz_axis": "at 68° to its shortest bond (to C)", "isotope": "49Ti", "quadrupole_coupling_size_MHz": 4.45, "highest_NQR_line_MHz": 0.862}, "Mo1": {"Vzz_1e21_V_per_m2": -2.14, "asymmetry": 0.22, "isotope": "95Mo", "quadrupole_coupling_size_MHz": 1.14, "highest_NQR_line_MHz": 0.339}, "Mo2": {"Vzz_1e21_V_per_m2": -2.26, "asymmetry": 0.35, "isotope": "95Mo", "quadrupole_coupling_size_MHz": 1.2, "highest_NQR_line_MHz": 0.353}, "Sn1": {"Vzz_1e21_V_per_m2": -26.2, "asymmetry": 0.05}, "Sn2": {"Vzz_1e21_V_per_m2": -25.8, "asymmetry": 0.07}, "C1": {"Vzz_1e21_V_per_m2": -0.25, "asymmetry": 0.98}, "C2": {"Vzz_1e21_V_per_m2": 0.35, "asymmetry": 0.34}}}, "ground_state": {"method": "r²SCAN", "program": "dft", "energy_above_hull_meV_per_atom": 101, "magnetic_order": "none"}, "notes_on_the_results": {"notes": ["At Mo1, Mo2, Sn1, Sn2, C1 and C2, a coarser mesh of k-points may change the gradient by up to a quarter, or by 0.04 × 10²¹ V/m² where it is small.", "Where the asymmetry is near 1, Vzz's sign and axis say little."]}, "run_times": {"this_property": ["r²SCAN single point with electric field gradients, 2 runs (24 atoms): 41 s (300 k-points) and 68 s (576 k-points) on 16 vCPUs (Intel Xeon)."]}}